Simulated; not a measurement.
{"formula": "Sr2AgIn12", "space_group": "P4/nbm", "property": "electric field gradients and quadrupole couplings", "method": {"name": "r²SCAN", "program": "dft", "known_error": "In our tests on 74 crystals, 83 quadrupole couplings of various elements lay typically 10% from the measured ones, and within 25% four times in five, though small ones can be far off."}, "notes": ["Spin–orbit coupling is left out, which can move the gradients at and beside In. In our tests it moved some heavy elements' by next to nothing, and Bi's in Bi₂Se₃ by over half."], "caution": "Some of these results are doubtful; see the notes after them.", "structure": {"origin_choice": 2, "cell": {"a": 6.862, "c": 17.606}, "sites": [["Sr", "4h", 0.75, 0.25, 0.2481], ["Ag", "2c", 0.75, 0.25, 0], ["In", "4g", 0.25, 0.25, 0.1834], ["In", "4g", 0.25, 0.25, 0.3428], ["In", "8m", 0, 1, 0.0871], ["In", "8m", 0.0809, 0.9191, 0.57]], "relaxed_in": "r²SCAN", "starting_structure": "a calculated one from the Alexandria database"}, "values": {"sites": null}, "ground_state": {"method": "r²SCAN", "program": "dft", "energy_above_hull_meV_per_atom": 0, "magnetic_order": "none"}, "notes_on_the_results": {"notes": ["The gradients are for atoms at rest. Vzz is the tensor's principal value of largest size, in 10²¹ V/m², and η its asymmetry. C_Q is the size of eQVzz/h, for ¹¹⁵In, which has spin 9/2 and Q = +772 mb (Stone, IAEA, INDC(NDS)-0833, 2021). A site's number counts its element's sites in the structure's order. None is given as a value, since a gradient at In didn't settle.", "At In1, Vzz = −3.08 along c (towards a neighbouring In) and η = 0, so ¹¹⁵In has C_Q = 57.5 MHz and its highest NQR line at 9.58 MHz.", "The gradient at In2 didn't settle, since its Vzz of about −0.38 changes by 0.24 on a coarser mesh of k-points.", "At In3, Vzz = +5.85 at right angles to c and η = 0.79, so ¹¹⁵In has C_Q = 109 MHz and its highest NQR line at 17.2 MHz. A coarser mesh of k-points changes it by 12%.", "At In4, Vzz = −12.3 at 12° to its shortest bond (to In) and η = 0.53, so ¹¹⁵In has C_Q = 229 MHz and its highest NQR line at 37.3 MHz.", "By Löwdin's projections, In1's p orbital along the axis of Vzz holds 0.76 electrons, and the two across it 0.75 each on average; In3's p orbital along the axis of Vzz holds 0.57 electrons, and the two across it 0.73 each on average; In4's p orbital along the axis of Vzz holds 0.74 electrons, and the two across it 0.55 each on average. These counts move charge from anions to cations, so they compare only between sites with like neighbours, and to about 0.03 electron. In our tests an imbalance of under 0.2 electron followed the gradient poorly.", "Vzz at other sites: Sr −0.53, Ag +1.20. Vzz at Ag is unsure, since it changes much with the k-points.", "At another element's site that isn't called unsure, a coarser mesh of k-points may change the gradient by up to a quarter, or by 0.04 × 10²¹ V/m² where it is small."]}, "run_times": {"this_property": ["r²SCAN single point with electric field gradients, 2 runs (30 atoms): 15 s (128 k-points) and 44 s (72 k-points) on 16 vCPUs.", "r²SCAN single point (30 atoms, 100 k-points): 20 s on 16 vCPUs (AMD EPYC).", "Together these used 21 vCPU-minutes."]}}